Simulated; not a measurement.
{"formula": "Rb2Cr2O7", "space_group": "C2/c", "property": "electronic permittivity and Born charges", "method": {"name": "HSE06 perturbation theory, with the ions held, on the structure from r²SCAN", "program": "dft", "known_error": "In our tests of HSE06 on 19 crystals without moments, the electronic permittivity was typically 2% from the measured one, and at worst 35% too low."}, "notes": ["The indices and the reflectance, at normal incidence, hold well below the gap and above the vibrations, and the polarisability is by Clausius and Mossotti's relation. A single permittivity is a mean over directions, and the single index and the reflectance follow from the mean electronic permittivity. The principal indices are listed lowest first, and the birefringence is their spread.", "Tensors have x along a and y in the plane of a and b, and a Born tensor is that of the atom at its site's listed position, with a row for each direction of the field. An element's sites are numbered in the structure's order.", "The structure's stability wasn't tested in HSE06.", "The remaining notes are on the crystal's structure and ground state.", "In a chromate or an alkali metal's vanadate, the gap in r²SCAN can be too wide, as four were by 15 to 23% in our tests."], "values": {"electronic_permittivity": 2.7, "refractive_index": 1.64, "principal_refractive_indices": [1.609, 1.631, 1.688], "birefringence": 0.079, "reflectance_below_the_gap": 0.059, "electronic_polarisability_Å3_per_formula_unit": 16.9, "electronic_permittivity_tensor": [[2.8, 0, 0.08], [0, 2.59, 0], [0.08, 0, 2.71]], "born_charges_e": [{"site": "Rb", "mean": 1.39, "tensor": [[1.35, -0.08, -0.11], [-0.13, 1.44, 0.01], [-0.04, -0.09, 1.37]]}, {"site": "Cr", "mean": 3.04, "tensor": [[3.4, -0.54, 0.41], [0.28, 2.58, 0.21], [0.29, -0.37, 3.14]]}, {"site": "O1", "mean": -1.7, "tensor": [[-2.96, 0, -1.68], [0, -0.62, 0], [-1.57, 0, -1.51]]}, {"site": "O2", "mean": -1.18, "tensor": [[-0.81, -0.25, 0.36], [-0.29, -1.08, 0.71], [0.52, 0.97, -1.64]]}, {"site": "O3", "mean": -1.2, "tensor": [[-1.15, 0.71, 0.68], [0.5, -1.09, -0.57], [0.51, -0.53, -1.37]]}, {"site": "O4", "mean": -1.2, "tensor": [[-1.31, -0.78, -0.5], [-0.85, -1.54, -0.51], [-0.49, -0.49, -0.75]]}]}, "measured": ["Measured on Rb2Cr2O7 (phase not stated): refractive index 1.712 (at 589 nm, least principal value).", "Measured on Rb2Cr2O7 (phase not stated): refractive index 1.824 (at 589 nm, greatest principal value)."], "structure": {"cell": {"a": 13.326, "b": 7.605, "c": 7.712, "beta": 91.57}, "sites": [["Rb", "8f", 0.1461, 0.1453, 0.3516], ["Cr", "8f", 0.101, 0.3289, 0.859], ["O", "4e", 0, 0.5632, 0.25], ["O", "8f", 0.0585, 0.2016, 0.0073], ["O", "8f", 0.1583, 0.2093, 0.7203], ["O", "8f", 0.1763, 0.4737, 0.9397]], "relaxed_in": "r²SCAN", "starting_structure": "a measured one from the Crystallography Open Database"}, "ground_state": {"method": "r²SCAN", "program": "dft", "energy_above_hull_meV_per_atom": 0, "magnetic_order": "none"}, "run_times": {"this_property": ["HSE06 single point (22 atoms, 9 k-points): 12 s on 16 vCPUs (AMD EPYC).", "HSE06 DFPT permittivity and Born charges with their ground state (22 atoms, 9 k-points, further k-points of its own for the field's response): 73 s on 16 vCPUs (AMD EPYC).", "Together these used 23 vCPU-minutes."]}}